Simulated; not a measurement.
{"formula": "Cd12Ge17B8O58", "space_group": "P-4", "property": "the gap and the moments in a hybrid functional", "method": {"name": "a hybrid functional, starting from the crystal as relaxed in r²SCAN", "program": "dft", "settings": {"hybrid": "B3LYP"}, "run_in": "B3LYP", "as_run": ["The DFT code calculated the crystal as relaxed in r²SCAN, with no atom moved, in B3LYP, which has 20% exact exchange at every range, with parameters fitted to molecules."], "in_general": "Bands and any moments are made self-consistent in the hybrid from the ground state's magnetic order, with atoms held and without spin–orbit coupling. The less a crystal screens, the more exact exchange it needs. In our tests against 125 nonmagnetic solids' measured gaps, HSE06 was mostly nearer where PBE0 gave under 5 eV, which averaged 0.5 too wide. PBE0 was nearer above. Beyond 6.5 eV both fell short. The DFT code gives the levels and the moments, and our own scripts find the band edges among them."}, "notes": ["The DFT code calculated the crystal as relaxed in r²SCAN, with no atom moved, in B3LYP, which has 20% exact exchange at every range, with parameters fitted to molecules."], "values": {"band_gap_by_B3LYP_in_eV": 4.07}, "structure": {"cell": {"a": 14.967, "c": 4.707}, "sites": [["Cd", "4h", 0.0108, 0.3244, 0.4862], ["Cd", "4h", 0.1067, 0.8536, 0.4889], ["Cd", "4h", 0.2459, 0.6387, 0.4981], ["Ge", "1a", 0, 0, 0], ["Ge", "4h", 0.1042, 0.514, 0.9999], ["Ge", "4h", 0.1916, 0.2832, 0.0001], ["Ge", "4h", 0.2166, 0.4228, 0.4982], ["Ge", "4h", 0.3553, 0.463, 0.9926], ["B", "4h", 0.0272, 0.185, 0.9605], ["B", "4h", 0.1185, 0.708, 0.9735], ["O", "2g", 0, 0.5, 0.1769], ["O", "4h", 0.0219, 0.0952, 0.7983], ["O", "4h", 0.0343, 0.1784, 0.2562], ["O", "4h", 0.0506, 0.7666, 0.848], ["O", "4h", 0.1019, 0.6183, 0.8302], ["O", "4h", 0.1066, 0.2278, 0.8145], ["O", "4h", 0.1128, 0.433, 0.731], ["O", "4h", 0.1216, 0.7068, 0.273], ["O", "4h", 0.1429, 0.3493, 0.2668], ["O", "4h", 0.1859, 0.52, 0.2682], ["O", "4h", 0.2053, 0.7382, 0.835], ["O", "4h", 0.2568, 0.3291, 0.7271], ["O", "4h", 0.2813, 0.5033, 0.7277], ["O", "4h", 0.3127, 0.3943, 0.2622], ["O", "4h", 0.3993, 0.5585, 0.1639]], "relaxed_in": "r²SCAN", "starting_structure": "a measured one from the Crystallography Open Database"}, "notes_on_the_results": {"notes": ["Band gap (B3LYP): 4.07 eV, indirect, from Z to Γ. The least direct gap is 4.27 eV, at Γ. r²SCAN's own gap is 2.70 eV, from R to Γ, and its least direct gap is 2.89 eV."]}, "run_times": {"this_calculation": ["B3LYP single point with band energies (95 atoms, 4 k-points, bands at 4 k-points): 1.8 min on 32 vCPUs (AMD EPYC)."]}}